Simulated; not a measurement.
{"series": "on α-cristobalite SiO₂(101) with 4.9 single silanols per nm²: first a precursor of Si binds at O–H and loses Cl as HCl; and in this step O₃ enters the grafted atom's bond to Me", "what_changes": "the rest of the precursor", "about": "These values are gathered from the members' own records, and the series may have further members that aren't given here. A pair of members is compared in the methods that have both. The methods disagree on it if two put it in opposite orders, each by more than any stated margin, and it's otherwise too close to tell if one is within that margin. Signs are counted likewise. A percentage is null where the mean size is within the margin. Agreement between methods doesn't show that they're right.", "quantities": [{"quantity": "the adsorption energy, in eV", "methods_and_checks": [{"for": ["SiMeCl₃"], "about": "Plane-wave PAW DFT on slabs in the DFT code, with no zero-point terms. A learned potential proposed the structures, r²SCAN+rVV10 converged them, and any other method is a single point on those. This sort of step hasn't been checked against measurements. Where 17 of our saddles' energies from the gas were set against experiments, mostly for small molecules on silicon and metals, r²SCAN+rVV10 was off by 0.38 eV on average (70% of their mean size), and too low in 16. On the same structures the error was 0.30 eV (55%) in rev-vdW-DF2, 0.28 eV (51%) in RPBE. RPBE has no dispersion term, so can put a state that dispersion binds, as it does a large adsorbed molecule, far too high. The methods' agreement is therefore also counted without it."}, {"for": ["SiMe₂Cl₂"], "about": "Plane-wave PAW DFT on slabs in the DFT code, with no zero-point terms. A learned potential proposed the structures, r²SCAN+rVV10 converged them, and any other method is a single point on those. This sort of step hasn't been checked against measurements. Where 17 of our saddles' energies from the gas were set against experiments, mostly for small molecules on silicon and metals, r²SCAN+rVV10 was off by 0.38 eV on average (70% of their mean size), and too low in 16. On the same structures the error was 0.30 eV (55%) in rev-vdW-DF2, 0.28 eV (51%) in RPBE. RPBE has no dispersion term, so can put a state that dispersion binds, as it does a large adsorbed molecule, far too high. The methods' agreement is therefore also counted without it. A value “on a cluster” is a hybrid's on the slab, corrected to the named method on a cluster that is cut from it, and so isn't independent of that hybrid's."}], "members": [{"member": "SiMeCl₃", "note": "Its own record lists a doubt.", "r²SCAN+rVV10": -0.31, "HSE06-D3(BJ)": -0.18, "rev-vdW-DF2": -0.22, "RPBE": 0.21, "ωB97M-V": -0.27}, {"member": "SiMe₂Cl₂", "note": "Its own record lists a doubt.", "r²SCAN+rVV10": -0.1, "HSE06-D3(BJ)": -0.06, "rev-vdW-DF2": -0.07, "RPBE": 0.08, "ωB97M-V": -0.08}], "agreement": {"margin": 0.03, "all methods but RPBE": {"on_each_member's_sign": {"agree": 2, "disagree": 0}, "on_each_pair's_order": {"agree": 1, "disagree": 0}}, "all methods": {"on_each_member's_sign": {"agree": 0, "disagree": 2}, "on_each_pair's_order": {"agree": 0, "disagree": 1}}, "HSE06-D3(BJ) against r²SCAN+rVV10": {"on_each_member's_sign": {"agree": 2, "disagree": 0}, "on_each_pair's_order": {"agree": 1, "disagree": 0}, "mean_difference": 0.085, "mean_absolute_difference_as_percent_of_the_mean_size": 41.5, "mean_absolute_difference_in_changes_between_members_as_percent_of_their_mean_size": 42.9}, "rev-vdW-DF2 against r²SCAN+rVV10": {"on_each_member's_sign": {"agree": 2, "disagree": 0}, "on_each_pair's_order": {"agree": 1, "disagree": 0}, "mean_difference": 0.06, "mean_absolute_difference_as_percent_of_the_mean_size": 29.3, "mean_absolute_difference_in_changes_between_members_as_percent_of_their_mean_size": 28.6}, "ωB97M-V against r²SCAN+rVV10": {"on_each_member's_sign": {"agree": 2, "disagree": 0}, "on_each_pair's_order": {"agree": 1, "disagree": 0}, "mean_difference": 0.03, "mean_absolute_difference_as_percent_of_the_mean_size": 14.6, "mean_absolute_difference_in_changes_between_members_as_percent_of_their_mean_size": 9.5}, "RPBE against r²SCAN+rVV10": {"on_each_member's_sign": {"agree": 0, "disagree": 2}, "on_each_pair's_order": {"agree": 0, "disagree": 1}, "mean_difference": 0.35, "mean_absolute_difference_as_percent_of_the_mean_size": 170.7, "mean_absolute_difference_in_changes_between_members_as_percent_of_their_mean_size": 161.9}}}, {"quantity": "the reaction energy, in eV", "methods_and_checks": [{"for": ["SiMeCl₃"], "about": "Plane-wave PAW DFT on slabs in the DFT code, with no zero-point terms. A learned potential proposed the structures, r²SCAN+rVV10 converged them, and any other method is a single point on those. This sort of step hasn't been checked against measurements. Where 17 of our saddles' energies from the gas were set against experiments, mostly for small molecules on silicon and metals, r²SCAN+rVV10 was off by 0.38 eV on average (70% of their mean size), and too low in 16. On the same structures the error was 0.30 eV (55%) in rev-vdW-DF2, 0.28 eV (51%) in RPBE. RPBE has no dispersion term, so can put a state that dispersion binds, as it does a large adsorbed molecule, far too high. The methods' agreement is therefore also counted without it."}, {"for": ["SiMe₂Cl₂"], "about": "Plane-wave PAW DFT on slabs in the DFT code, with no zero-point terms. A learned potential proposed the structures, r²SCAN+rVV10 converged them, and any other method is a single point on those. This sort of step hasn't been checked against measurements. Where 17 of our saddles' energies from the gas were set against experiments, mostly for small molecules on silicon and metals, r²SCAN+rVV10 was off by 0.38 eV on average (70% of their mean size), and too low in 16. On the same structures the error was 0.30 eV (55%) in rev-vdW-DF2, 0.28 eV (51%) in RPBE. RPBE has no dispersion term, so can put a state that dispersion binds, as it does a large adsorbed molecule, far too high. The methods' agreement is therefore also counted without it. A value “on a cluster” is a hybrid's on the slab, corrected to the named method on a cluster that is cut from it, and so isn't independent of that hybrid's."}], "members": [{"member": "SiMeCl₃", "note": "Its own record lists a doubt.", "r²SCAN+rVV10": -2.81, "HSE06-D3(BJ)": -2.71, "rev-vdW-DF2": -2.48, "RPBE": -1.78, "ωB97M-V": -3.01}, {"member": "SiMe₂Cl₂", "note": "Its own record lists a doubt.", "r²SCAN+rVV10": -2.92, "HSE06-D3(BJ)": -2.82, "rev-vdW-DF2": -2.62, "RPBE": -1.96, "ωB97M-V": -3.13}], "agreement": {"margin": 0.03, "all methods but RPBE": {"on_each_member's_sign": {"agree": 2, "disagree": 0}, "on_each_pair's_order": {"agree": 1, "disagree": 0}}, "all methods": {"on_each_member's_sign": {"agree": 2, "disagree": 0}, "on_each_pair's_order": {"agree": 1, "disagree": 0}}, "HSE06-D3(BJ) against r²SCAN+rVV10": {"on_each_member's_sign": {"agree": 2, "disagree": 0}, "on_each_pair's_order": {"agree": 1, "disagree": 0}, "mean_difference": 0.1, "mean_absolute_difference_as_percent_of_the_mean_size": 3.5, "mean_absolute_difference_in_changes_between_members_as_percent_of_their_mean_size": 0.0}, "rev-vdW-DF2 against r²SCAN+rVV10": {"on_each_member's_sign": {"agree": 2, "disagree": 0}, "on_each_pair's_order": {"agree": 1, "disagree": 0}, "mean_difference": 0.315, "mean_absolute_difference_as_percent_of_the_mean_size": 11.0, "mean_absolute_difference_in_changes_between_members_as_percent_of_their_mean_size": 27.3}, "ωB97M-V against r²SCAN+rVV10": {"on_each_member's_sign": {"agree": 2, "disagree": 0}, "on_each_pair's_order": {"agree": 1, "disagree": 0}, "mean_difference": -0.205, "mean_absolute_difference_as_percent_of_the_mean_size": 7.2, "mean_absolute_difference_in_changes_between_members_as_percent_of_their_mean_size": 9.1}, "RPBE against r²SCAN+rVV10": {"on_each_member's_sign": {"agree": 2, "disagree": 0}, "on_each_pair's_order": {"agree": 1, "disagree": 0}, "mean_difference": 0.995, "mean_absolute_difference_as_percent_of_the_mean_size": 34.7, "mean_absolute_difference_in_changes_between_members_as_percent_of_their_mean_size": 63.6}}}]}